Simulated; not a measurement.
{"formula": "Zr4GeSi3", "space_group": "Pm", "property": "Bader charges", "method": {"name": "r²SCAN, with Bader's analysis of the density", "program": "our DFT code", "known_error": "In our tests on over 100 crystals, our DFT code's and VASP's mean charges of an element differed by 0.01 e in the median, and by about 0.3 e at most, in perchlorates, where our DFT code's match a calculation with all the electrons."}, "notes": ["Sites are numbered by element in the order of the structure's list, and are given only where an element's atoms differ by 0.05 e or more.", "A Bader charge is not an oxidation state: in a salt it's usually smaller, and in an alloy it also counts how the atoms share the space.", "Our own script averages the atoms' charges, and gives any maximum of the density on a bond between two like atoms of a non-metal or metalloid to those atoms.", "Electrons between the atoms, as in an electride, count as an atom's unless the density has a maximum there."], "values": {"mean_charges_e": {"Zr": 1.34, "Ge": -1.36, "Si": -1.34}, "charges_of_unlike_sites_e": {"Si1": -1.37, "Si2": -1.36, "Si3": -1.28}, "mean_basin_volumes_Å3": {"Zr": 15.2, "Ge": 21.3, "Si": 20.5}}, "structure": {"cell": {"a": 5.34, "b": 3.818, "c": 7.038, "beta": 90.06}, "sites": [["Zr", "1a", 0, 0, 0], ["Zr", "1a", 0.2453, 0, 0.5047], ["Zr", "1b", 0.4946, 0.5, 0.8486], ["Zr", "1b", 0.7457, 0.5, 0.3593], ["Ge", "1a", 0.5149, 0, 0.1334], ["Si", "1a", 0.7346, 0, 0.6362], ["Si", "1b", 0.0067, 0.5, 0.7211], ["Si", "1b", 0.2244, 0.5, 0.2244]], "relaxed_in": "r²SCAN", "starting_structure": "a calculated one from the Open Quantum Materials Database"}, "ground_state": {"method": "r²SCAN", "program": "our DFT code", "energy_above_hull_meV_per_atom": 5, "magnetic_order": "none"}, "run_times": {"this_property": ["Our DFT code, r²SCAN single point with Bader charges (8 atoms, 630 k-points): 17 s on 16 vCPUs (AMD EPYC)."]}}